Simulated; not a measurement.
{"material": "amorphous SiO₂/largely crystalline HfO₂ with an oxide layer of 50% Tb and 50% W", "family": "dipole layers between amorphous silica and largely crystalline hafnia", "design": {"dopant": "W", "codopant": "Tb", "share": 50}, "added_cations_1e14_per_cm2": {"Tb": 3.63, "W": 3.63}, "method": "Learned potentials made this structure. NEP89 quenched the two films, and PET-MAD relaxed them, and then, with every mass set to 25 u, melted the middle of the stack at 5000 K, held it at 3200 K for 4.5 ps, cooled it to 1400 K in 9 ps and then to 100 K, and relaxed it. r²SCAN in our DFT code at 500 eV (PAW, Γ point, dipole correction) then relaxed it for up to 12 steps, towards 0.12 eV/Å. Atoms tagged 0 stayed where the potentials put them, and those tagged 2 moved as one body. The undoped stacks' and crystalline oxides' values were calculated beforehand in our DFT code, with the same PAW files. A threshold shift is the vacuum step of a blank, which is the same stack with a layer of HfO₂, less this stack's. The learned potential is poor for open 4f shells, so it melted Y in place of Tb, and only the DFT relaxation tells the two apart. There Tb is trivalent, with its 4f electrons held in the core, so their levels are left out of the gap.", "check_against_measurements": "This method missed its check: for six elements, differences between mean shifts were 0.32 V off, where 0.25 was allowed and predicting no change gives 0.44. That supports a large change's direction, and not its size. The other quantities are unchecked. No measured shift was compared for Tb. No measured shift was compared for W.", "limits": "There is no silicon channel, gate metal or fixed charge, and the layer was put at the interface by hand. The potentials have no explicit long-range electrostatics. PET-MAD's energies favour large dipoles more than r²SCAN's do, so it probably exaggerates differences between layers. The slab's free faces can set its gap. The melt's height is fixed by an assumed volume for each oxide, which the added thickness mostly repeats.", "note": "This is one small glass. Its step scatters from glass to glass by 0.6 to 1.2 V, depending on the layer, so only the mean of many is a prediction. A state's shares are as our DFT code divides it among the atoms, and another division would give other shares.", "caution": "Some of these results are doubtful; see the notes after them.", "zero_of_the_shifts": "The blank only adds HfO₂ to HfO₂, which should shift nothing, yet its vacuum step lies 0.26 ± 0.05 V from that of the stack with no layer, for an unknown cause. So the zero of these shifts is unsure by about that much, and those from the blank were mostly more negative than the measured ones. This layer's mean shift is negative from the blank and positive from the stack with no layer, so the calculation doesn't show which way it moves a threshold.", "threshold_shift_of_all_cells_V": {"mean": -0.208, "standard_error": 0.063, "cells": 125, "mean_from_the_stack_with_no_layer": 0.048}, "r2SCAN": {"vacuum_step_hafnia_less_silica_eV": -1.323, "slab_gap_eV": 3.198, "highest_filled_state_shares": {"Si": 0.0, "O": 0.95, "Hf": 0.04, "Tb": 0.0, "W": 0.0}, "lowest_empty_state_shares": {"Si": 0.01, "O": 0.4, "Hf": 0.0, "Tb": 0.04, "W": 0.54}, "threshold_shift_V": -0.081, "largest_force_left_eV_per_angstrom": 0.082, "dopants": {"Tb": {"effective_coordination_number": 5.21, "oxygen_bond_angstrom": 2.251, "share_of_its_oxygens_on_Si": 0.44, "share_of_its_oxygens_on_Hf": 0.06}, "W": {"effective_coordination_number": 4.08, "oxygen_bond_angstrom": 1.798, "share_of_its_oxygens_on_Si": 0.06, "share_of_its_oxygens_on_Hf": 0.41}}, "Si_O_Si_bridges": 43, "oxygens_on_one_Si": 10, "O_O_bonds": 0}, "structure_from_the_learned_potentials": {"cell_angstrom": [10.5, 10.5, 30.0], "elements": "Si O Si O O Si Si O Si O O O O Si O Si O O O O Si O Si O O Si Si Si O O O O Si O O Si O O O Si O O O Si O Si O O O O O O O Si Si O O O O O O O Si Si Si O Si O O Si O O O Hf O O O Hf Hf O Hf O O O O O O O O O O Hf O O O Hf O O O Hf O O O O O Hf O O O Hf O Hf O Hf Hf O Hf O O O O O Hf Hf O Hf Hf O O O Hf O Hf Hf O O Hf O O O Hf O Hf Hf O O Tb O Tb O O W W W O O O W O O O O Tb O O O O O O Tb", "tags": "00001100011011111111101000011110101011010100110101001100111000000000110012211121221212212221111111212211222122122122121112221111221221122122211111111111111111111111111111", "positions_angstrom": [[4.75, 7.036, 8.65], [2.42, 5.132, 5.904], [0.911, 1.338, 6.168], [9.968, 1.146, 5.4], [8.314, 0.973, 12.308], [7.316, 5.633, 9.294], [4.015, 5.354, 6.281], [6.361, 6.863, 8.86], [9.177, 10.267, 5.832], [8.43, 6.152, 10.339], [5.559, 0.261, 11.958], [8.077, 5.046, 8.002], [0.37, 2.801, 12.523], [4.262, 0.555, 11.109], [4.316, 5.981, 12.294], [9.607, 8.662, 11.101], [2.149, 7.424, 11.69], [9.084, 7.694, 12.319], [4.54, 0.841, 9.53], [1.981, 8.863, 9.506], [1.553, 4.724, 9.387], [4.184, 5.686, 7.89], [1.94, 8.947, 11.137], [8.884, 2.545, 8.114], [4.571, 6.675, 5.493], [6.017, 2.934, 6.256], [1.333, 4.062, 6.497], [7.045, 4.071, 11.616], [10.118, 7.963, 9.744], [7.309, 5.489, 12.517], [3.107, 9.979, 11.49], [9.097, 10.41, 7.472], [10.113, 3.823, 11.573], [2.568, 8.235, 5.512], [2.697, 4.952, 10.528], [8.727, 3.839, 7.141], [8.27, 9.474, 10.722], [7.067, 1.175, 9.76], [7.56, 3.459, 6.052], [8.704, 6.185, 11.938], [10.188, 4.301, 6.504], [6.05, 3.282, 12.607], [1.618, 2.688, 5.662], [0.97, 7.788, 8.865], [1.306, 6.233, 8.88], [8.235, 0.59, 10.724], [4.386, 8.223, 7.589], [8.516, 3.42, 11.357], [6.209, 0.022, 7.508], [9.65, 0.939, 9.95], [0.701, 8.116, 7.33], [10.209, 9.089, 5.312], [0.293, 4.01, 10.11], [3.284, 6.346, 11.169], [6.171, 10.5, 5.878], [0.667, 1.459, 7.768], [6.467, 4.506, 10.154], [8.375, 5.224, 15.061], [4.066, 7.232, 10.056], [5.818, 1.536, 5.417], [7.659, 10.104, 5.302], [1.819, 3.884, 8.019], [4.148, 8.184, 5.966], [5.887, 1.155, 8.618], [1.2, 8.951, 6.026], [4.926, 4.071, 5.864], [9.696, 1.158, 8.358], [5.078, 9.391, 5.377], [9.994, 5.287, 12.298], [7.671, 3.832, 15.61], [1.77, 10.483, 6.038], [5.759, 2.565, 7.827], [4.297, 0.788, 20.978], [4.39, 2.47, 24.273], [0.389, 9.474, 22.685], [9.297, 6.067, 18.623], [4.387, 1.959, 18.7], [2.722, 7.964, 19.313], [7.056, 7.72, 23.17], [1.57, 7.763, 21.032], [4.392, 5.968, 24.272], [3.246, 0.72, 24.695], [9.574, 7.576, 20.734], [5.689, 7.718, 24.643], [1.455, 4.228, 21.065], [0.392, 5.972, 22.685], [5.64, 9.472, 22.687], [3.307, 7.667, 17.322], [0.437, 4.22, 24.64], [8.166, 2.47, 22.882], [8.168, 5.97, 22.88], [0.277, 2.512, 20.574], [9.568, 4.222, 20.406], [6.824, 9.399, 19.046], [1.59, 2.261, 19.005], [9.498, 5.862, 16.609], [4.429, 1.473, 14.631], [1.556, 0.757, 21.078], [8.496, 4.22, 24.693], [0.394, 5.914, 20.441], [5.637, 2.471, 22.686], [3.248, 7.721, 24.694], [3.254, 4.743, 17.22], [4.053, 9.595, 19.085], [0.386, 2.469, 22.682], [9.641, 2.469, 24.27], [3.245, 4.221, 24.698], [9.531, 0.779, 20.746], [5.687, 4.219, 24.642], [9.644, 9.469, 24.273], [4.428, 4.21, 20.314], [9.641, 5.969, 24.27], [0.44, 0.721, 24.642], [5.452, 5.828, 20.631], [1.805, 4.22, 23.169], [2.918, 9.471, 22.883], [8.124, 0.636, 19.267], [5.64, 5.97, 22.685], [6.758, 9.769, 14.927], [1.589, 6.332, 18.848], [7.012, 2.472, 19.091], [8.498, 0.722, 24.697], [4.392, 9.47, 24.272], [7.055, 0.72, 23.172], [3.14, 3.761, 14.133], [0.129, 9.478, 20.584], [8.087, 7.731, 19.382], [8.213, 4.096, 17.154], [2.915, 2.471, 22.884], [2.919, 5.969, 22.883], [2.938, 0.721, 19.519], [5.688, 0.722, 24.644], [1.804, 0.719, 23.168], [7.985, 4.274, 19.206], [6.782, 5.966, 19.084], [8.167, 9.47, 22.889], [1.806, 7.72, 23.169], [6.879, 4.198, 21.03], [8.498, 7.717, 24.696], [0.439, 7.721, 24.641], [7.054, 4.22, 23.169], [9.293, 9.398, 19.047], [5.476, 9.466, 20.546], [5.456, 2.48, 20.489], [6.836, 7.757, 21.035], [9.495, 9.808, 14.841], [6.504, 1.21, 13.574], [4.326, 7.499, 20.447], [5.126, 5.059, 13.874], [0.341, 4.224, 16.931], [3.539, 1.915, 11.855], [3.07, 2.066, 13.612], [2.602, 6.252, 16.52], [0.602, 2.507, 17.303], [8.087, 0.299, 17.107], [10.274, 1.597, 16.063], [1.535, 9.623, 19.113], [8.175, 9.473, 15.942], [2.26, 2.124, 16.606], [8.412, 7.78, 16.691], [8.097, 2.517, 14.748], [0.456, 9.443, 11.674], [4.274, 2.867, 16.801], [6.822, 0.649, 20.939], [1.697, 1.068, 14.034], [0.843, 6.555, 16.04], [9.677, 2.201, 18.638], [6.02, 3.858, 15.653], [3.568, 6.297, 15.054], [9.95, 1.386, 13.844]]}, "structure_after_r2SCAN": {"cell_angstrom": [10.5, 10.5, 30.0], "elements": "Si O Si O O Si Si O Si O O O O Si O Si O O O O Si O Si O O Si Si Si O O O O Si O O Si O O O Si O O O Si O Si O O O O O O O Si Si O O O O O O O Si Si Si O Si O O Si O O O Hf O O O Hf Hf O Hf O O O O O O O O O O Hf O O O Hf O O O Hf O O O O O Hf O O O Hf O Hf O Hf Hf O Hf O O O O O Hf Hf O Hf Hf O O O Hf O Hf Hf O O Hf O O O Hf O Hf Hf O O Tb O Tb O O W W W O O O W O O O O Tb O O O O O O Tb", "tags": "00001100011011111111101000011110101011010100110101001100111000000000110012211121221212212221111111212211222122122122121112221111221221122122211111111111111111111111111111", "positions_angstrom": [[4.75, 7.036, 8.65], [2.42, 5.132, 5.904], [0.911, 1.338, 6.168], [9.968, 1.146, 5.4], [8.429, 0.915, 12.275], [7.316, 5.63, 9.293], [4.015, 5.354, 6.281], [6.361, 6.863, 8.86], [9.177, 10.267, 5.832], [8.424, 6.157, 10.337], [5.66, 0.145, 11.983], [8.077, 5.046, 8.002], [0.418, 2.775, 12.483], [4.354, 0.495, 11.159], [4.391, 5.933, 12.25], [9.634, 8.64, 11.118], [2.194, 7.41, 11.715], [9.111, 7.663, 12.329], [4.581, 0.827, 9.575], [1.978, 8.858, 9.521], [1.569, 4.729, 9.381], [4.184, 5.686, 7.89], [1.976, 8.929, 11.153], [8.884, 2.545, 8.114], [4.571, 6.675, 5.493], [6.017, 2.934, 6.256], [1.333, 4.062, 6.497], [7.105, 4.012, 11.591], [10.134, 7.94, 9.762], [7.372, 5.425, 12.519], [3.154, 9.954, 11.499], [9.097, 10.41, 7.472], [10.155, 3.79, 11.542], [2.568, 8.235, 5.512], [2.709, 4.953, 10.521], [8.727, 3.839, 7.141], [8.292, 9.435, 10.712], [7.097, 1.155, 9.745], [7.56, 3.459, 6.052], [8.744, 6.156, 11.926], [10.188, 4.301, 6.504], [6.165, 3.192, 12.602], [1.618, 2.688, 5.662], [0.97, 7.788, 8.865], [1.317, 6.236, 8.87], [8.266, 0.549, 10.696], [4.386, 8.223, 7.589], [8.568, 3.382, 11.305], [6.209, 0.022, 7.508], [9.681, 0.907, 9.938], [0.701, 8.116, 7.33], [10.209, 9.089, 5.312], [0.314, 3.99, 10.076], [3.318, 6.328, 11.175], [6.171, 10.5, 5.878], [0.667, 1.459, 7.768], [6.49, 4.488, 10.157], [8.759, 5.139, 14.96], [4.062, 7.237, 10.05], [5.818, 1.536, 5.417], [7.659, 10.104, 5.302], [1.819, 3.884, 8.019], [4.148, 8.184, 5.966], [5.887, 1.155, 8.618], [1.2, 8.951, 6.026], [4.926, 4.071, 5.864], [9.696, 1.158, 8.358], [5.078, 9.391, 5.377], [10.046, 5.266, 12.237], [8.018, 3.782, 15.528], [1.77, 10.483, 6.038], [5.759, 2.565, 7.827], [4.931, 0.629, 20.908], [5.05, 2.31, 24.198], [1.05, 9.314, 22.609], [9.897, 5.877, 18.555], [4.912, 1.85, 18.656], [3.357, 7.824, 19.262], [7.716, 7.56, 23.095], [2.209, 7.59, 20.963], [5.053, 5.809, 24.196], [3.907, 0.561, 24.619], [10.21, 7.427, 20.633], [6.349, 7.559, 24.567], [2.11, 4.066, 20.953], [1.052, 5.812, 22.609], [6.301, 9.313, 22.611], [3.791, 7.606, 17.25], [1.097, 4.06, 24.564], [8.826, 2.31, 22.806], [8.829, 5.811, 22.804], [0.905, 2.394, 20.494], [10.187, 4.111, 20.42], [7.419, 9.24, 18.974], [2.082, 1.993, 18.815], [9.88, 5.776, 16.522], [4.696, 1.407, 14.708], [2.197, 0.64, 21.008], [9.157, 4.061, 24.617], [1.009, 5.764, 20.37], [6.298, 2.312, 22.61], [3.909, 7.562, 24.618], [3.68, 4.67, 17.17], [4.664, 9.447, 19.039], [1.047, 2.31, 22.606], [10.302, 2.31, 24.194], [3.906, 4.061, 24.622], [10.179, 0.654, 20.639], [6.348, 4.06, 24.567], [10.305, 9.31, 24.197], [5.054, 4.074, 20.262], [10.301, 5.81, 24.194], [1.1, 0.562, 24.566], [6.112, 5.675, 20.558], [2.465, 4.061, 23.093], [3.579, 9.312, 22.807], [8.711, 0.498, 19.226], [6.301, 5.81, 22.61], [7.072, 9.683, 15.005], [2.178, 6.212, 18.741], [7.569, 2.296, 19.038], [9.159, 0.563, 24.622], [5.052, 9.311, 24.196], [7.715, 0.561, 23.096], [3.346, 3.729, 14.102], [0.74, 9.327, 20.508], [8.705, 7.567, 19.289], [8.6, 4.006, 17.06], [3.576, 2.312, 22.808], [3.579, 5.81, 22.807], [3.544, 0.559, 19.459], [6.349, 0.562, 24.568], [2.465, 0.56, 23.092], [8.633, 4.064, 19.147], [7.412, 5.791, 19.016], [8.827, 9.311, 22.813], [2.467, 7.561, 23.093], [7.516, 4.029, 20.955], [9.158, 7.558, 24.621], [1.099, 7.562, 24.565], [7.714, 4.061, 23.093], [9.894, 9.267, 18.982], [6.102, 9.3, 20.482], [6.052, 2.337, 20.436], [7.484, 7.599, 20.959], [9.797, 9.642, 14.813], [6.685, 1.116, 13.598], [4.975, 7.337, 20.364], [5.294, 5.057, 13.846], [0.772, 4.135, 16.772], [3.722, 1.859, 11.954], [3.306, 2.006, 13.72], [2.935, 6.195, 16.574], [1.056, 2.425, 17.172], [8.57, 0.216, 17.089], [10.649, 1.484, 16.026], [2.144, 9.457, 19.065], [8.522, 9.355, 15.968], [2.68, 2.144, 16.366], [8.776, 7.656, 16.743], [8.378, 2.418, 14.709], [0.484, 9.425, 11.696], [4.721, 2.828, 16.788], [7.464, 0.476, 20.888], [1.891, 1.013, 13.989], [1.184, 6.576, 16.096], [10.164, 2.279, 18.613], [6.373, 3.849, 15.572], [3.773, 6.246, 15.028], [10.158, 1.259, 13.771]]}, "notes_on_the_results": {"known_limit": "Where our DFT code holds a lanthanide's 4f shell in the core, it uses pslibrary's PAW files with an added f projector. That projector was set by agreement with VASP, so a repeat in VASP isn't wholly independent. "}, "run_times": ["melt and quench of 2 cells with the learned potential PET-MAD, 64 runs (170 atoms): 2,822 to 5,839 s each on 4 vCPUs (AMD EPYC, Intel Xeon).", "r²SCAN relaxation in our DFT code, 128 runs (170 atoms): 163 to 1,241 s each on 16 vCPUs (AMD EPYC, Intel Xeon).", "HSE06 single point in our DFT code, 3 runs (170 atoms): 606 to 1,069 s each on 16 vCPUs (AMD EPYC, Intel Xeon)."]}